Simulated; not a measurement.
{"formula": "RuIn3", "space_group": "P4_2/mnm", "property": "surface energy and band edges", "of": {"face": "(1 1 1)", "terminations": ["2 In, with Ru at 0.31 Å beneath it as cut", "In, with 2 In at 0.19 Å beneath it as cut"]}, "method": {"name": "r²SCAN on a slab, with HSE06 for the band edges that are marked so", "program": "dft", "known_error": "In our tests on ten faces, ionisation energies were on average 0.4 eV off in HSE06 and 0.8 in r²SCAN, and up to 1.1 and 1.7 too low (MgO), and seven faces' affinities 0.3 and 0.4 eV off on average, and up to 0.9 and 1.2; the surface energy is untested."}, "notes": ["The band edges given are the crystal's own.", "The surface stress is rough: in our test on one face of a metal, it went from 0.8 to 1.9 N/m with the mesh and the thickness.", "The cut breaks 18.3 In–In (3.08 to 3.45 Å), 10.3 Ru–In (2.65 to 2.78 Å) and 1.1 Ru–Ru (3.10 Å) bonds per nm², for the two new faces together.", "The slab's two sides differ, so its energy and stress are their means, and any pair of numbers is in the order of the terminations.", "The slab is bare and stoichiometric. A learned potential (PET-OMat) chose its cut and starting positions, from which r²SCAN relaxed it, with its middle held. A reconstruction may have been missed.", "The remaining notes are on the crystal's structure and ground state.", "In an intermetallic compound, boride, carbide or silicide of a transition metal, the gap in r²SCAN can be too wide as well as too narrow."], "caution": "Some of these results are doubtful; see the notes after them.", "values": {"mean_surface_energy_J_per_m2": 1.07, "ionisation_energy_eV": [4.3, 4.4], "electron_affinity_eV": [3.91, 4.01], "ionisation_energy_hse06_eV": [4.28, 4.39], "electron_affinity_hse06_eV": [3.72, 3.83], "work_function_eV": [4.21, 4.31], "mean_tensile_surface_stress_averaged_over_directions_N_per_m": 1.4, "outer_atoms_move_out_from_slab_middle_A": [{"In": -0.23}, {"In": 0.12}]}, "structure": {"cell": {"a": 7.022, "c": 7.297}, "sites": [["Ru", "4f", 0.156, 0.156, 0], ["In", "4c", 0, 0.5, 0], ["In", "8j", 0.3448, 0.3448, 0.2636]], "relaxed_in": "r²SCAN", "starting_structure": "a calculated one from the Materials Project", "slab": {"atoms": 80, "thickness_A": 20.5, "surface_cell": {"a": 9.93, "b": 10.13, "gamma": 60.6}}}, "ground_state": {"method": "r²SCAN", "program": "dft", "energy_above_hull_meV_per_atom": 0, "magnetic_order": "none"}, "notes_on_the_results": {"notes": ["The slab has no gap, because its faces have states of their own or charge passes between them. Moments or a larger reconstruction could open a gap and lower the energy.", "The band edges in HSE06 rest on its gap for the crystal, of 0.56 eV. In our tests on eight semiconductors of Ru or Ir, HSE06's gaps were 0.3 eV wider than measured on average, and r²SCAN's were the nearer in six.", "HSE06 was run on a mesh that is coarse for a slab with no gap, so its band edges are less sure.", "Another cut of this face gives 1.09 J/m².", "The remaining notes are on the crystal's structure and ground state.", "The crystal's relaxation began in space group P-4n2 with 16 atoms in the primitive cell, and ended within 0.03 Å of the higher symmetry of space group P4_2/mnm."]}, "run_times": {"this_property": ["The learned potential PET-OMat, first guess at the structure, which DFT may not use (16 atoms): 9 s on 4 vCPUs (AMD EPYC).", "The learned potential PET-OMat, screening and relaxations of candidate slabs, 3 runs (at most 128 atoms): from 63 s (1 face) to 7.2 min (13 faces) on 16 vCPUs (AMD EPYC), summing to 9.9 min.", "r²SCAN single point, 30 runs: from 16 s (32 atoms, 40 k-points) to 8.7 min (160 atoms, 24 k-points, cell with vacuum) on 16 vCPUs, summing to 64 min.", "r²SCAN single point, 6 runs: from 18 s (16 atoms, 80 k-points) to 52 s (32 atoms, 54 k-points) on 4 vCPUs (AMD EPYC), summing to 3.0 min.", "r²SCAN relaxation in a fixed cell, 18 runs (cell with vacuum): from 35 s (32 atoms, 36 k-points, 4 steps) to 9.4 min (160 atoms, 12 k-points, 6 steps) on 16 vCPUs (AMD EPYC), summing to 50 min.", "HSE06 single point with band energies (16 atoms, 54 k-points, bands at 7 k-points): 59 s on 16 vCPUs (AMD EPYC).", "r²SCAN single point with band energies (16 atoms, 54 k-points, bands at 1 k-point): 13 s on 4 vCPUs (AMD EPYC).", "r²SCAN single point with band energies (160 atoms, 24 k-points, bands at 12 k-points, cell with vacuum): 13 min on 16 vCPUs (AMD EPYC).", "HSE06 single point, 3 runs (9 k-points, cell with vacuum): from 10 min (32 atoms) to 2.0 h (48 atoms) on 16 vCPUs (AMD EPYC), summing to 2.4 h.", "HSE06 single point (64 atoms, 6 k-points, cell with vacuum): 1.8 h on 32 vCPUs (AMD EPYC).", "HSE06 single point, unfinished (64 atoms, 6 k-points, cell with vacuum): 5.0 h on 32 vCPUs (Intel Xeon).", "Together these used 294 vCPU-hours.", "These runs were for 6 cuts of its faces together."]}}